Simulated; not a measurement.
{"formula": "SrGa2Te4", "space_group": "Cccm", "property": "band gap", "method": {"name": "HSE06, without phonons or spin–orbit coupling, but for the values that name the coupling", "program": "dft", "known_error": "In our tests on 150 semiconductors to which it gave 1 to 4 eV, HSE06 missed the measured gap by 0.3 eV on average, and was up to about 1 eV too narrow in ionic ones."}, "notes": ["The change that spin–orbit coupling makes to the gap is from HSE06 made self-consistent with it.", "In our tests on 16 gaps under 4 eV, HSE06 with the coupling was 0.2 eV narrower than measured on average, and it can be 1 eV narrower in an ionic crystal.", "Coordinates of k are in the reciprocal axes of the conventional cell."], "caution": "The crystal's structure or ground state is in some doubt; see the notes after the results.", "structure": {"cell": {"a": 6.727, "b": 11.659, "c": 11.711}, "sites": [["Sr", "4a", 0, 0, 0.25], ["Ga", "8l", 0.0012, 0.2582, 0], ["Te", "8k", 0.25, 0.25, 0.1739], ["Te", "8l", 0.2377, 0.9236, 0]], "relaxed_in": "r²SCAN+rVV10", "starting_structure": "a measured one from the Crystallography Open Database"}, "values": {"band_gap_eV": 1.07, "gap_type": "indirect", "valence_top_at": "Γ", "conduction_bottom_at": "zone-boundary point k = (0, 1, 0)", "least_direct_gap_eV": 1.23, "least_direct_gap_at": "zone-boundary point k = (0, 1, 0)", "band_gap_with_spin_orbit_eV": 0.85, "least_direct_gap_with_spin_orbit_eV": 1.16}, "measured": ["Measured on SrGa2Te4 (I4/mcm): band gap 0.93 eV (powder, 295 K, diffuse reflectance)."], "ground_state": {"method": "r²SCAN+rVV10", "program": "dft", "energy_above_hull_meV_per_atom": 0, "band_gap_eV": 0.67, "band_gap_with_spin_orbit_eV": 0.5, "magnetic_order": "none"}, "notes_on_the_results": {"notes": ["The remaining notes are on the crystal's structure and ground state.", "Learned potentials relaxed some other structures of this formula and put them higher, and DFT didn't calculate them, so one may still be lower."]}, "run_times": {"this_property": ["HSE06 single point with band energies (14 atoms, 32 k-points, bands at 1 k-point): 19 s on 32 vCPUs (AMD EPYC).", "HSE06 single point (14 atoms, 12 k-points): 20 s on 16 vCPUs (AMD EPYC).", "HSE06+SOC single point (14 atoms, 12 k-points): 88 s on 16 vCPUs (AMD EPYC).", "Together these used 39 vCPU-minutes."]}}